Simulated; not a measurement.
{"formula": "Ni2SnS3", "space_group": "P-3m1", "property": "electric field gradients and quadrupole couplings", "method": {"name": "r²SCAN", "program": "our DFT code", "known_error": "In our tests on 74 crystals, none a known magnet or with a U, 83 quadrupole couplings lay typically 10% from the measured ones, but small ones can be far off, and in four salts with nearly degenerate d orbitals Fe's Mössbauer splittings were mostly 1.6 to 3 times too large."}, "notes": ["The gradients are for atoms at rest. Vzz is the tensor's principal value of largest size. A coupling is the size of eQVzz/h, for the isotope's tabulated quadrupole moment Q (Stone, IAEA, INDC(NDS)-0833, 2021). A site's number counts its element's sites in the structure's order.", "Spin–orbit coupling is left out, which can move the gradients at and beside Sn. In our tests it moved some heavy elements' by next to nothing, and Bi's in Bi₂Se₃ by over half.", "The gradients are those of the magnetic state, whose order, uneven filling of the orbitals or slight distortion can give a site a gradient or an asymmetry that the structure's symmetry forbids. Where it makes a site's atoms differ, the largest is given. An NQR line leaves out the hyperfine field of that order, which would split it.", "The remaining notes are on the crystal's structure and ground state.", "Without a U, r²SCAN can turn an insulating sulfide or selenide with moments into a metal, as r²SCAN did GaV₄S₈ in our tests, though most such metals had no gap in HSE06 either.", "r²SCAN can give a metal moments that are too large, or that the real one lacks, and can choose the wrong order."], "caution": "Some of these results are doubtful; see the notes after them.", "values": {"sites": {"Ni1": {"Vzz_1e21_V_per_m2": 1.18, "asymmetry": 0.0, "isotope": "61Ni", "quadrupole_coupling_size_MHz": 4.62, "highest_NQR_line_MHz": 2.31}, "Ni2": {"Vzz_1e21_V_per_m2": -5.14, "asymmetry": 0.09, "isotope": "61Ni", "quadrupole_coupling_size_MHz": 20.1, "highest_NQR_line_MHz": 10.1}, "Sn": {"Vzz_1e21_V_per_m2": -11.8, "asymmetry": 0.04}, "S": {"Vzz_1e21_V_per_m2": 3.78, "asymmetry": 0.72, "Vzz_axis": "at right angles to c", "isotope": "33S", "quadrupole_coupling_size_MHz": 6.34, "highest_NQR_line_MHz": 3.43}}}, "structure": {"cell": {"a": 6.888, "c": 5.086}, "sites": [["Ni", "1a", 0, 0, 0], ["Ni", "3e", 0.5, 0, 0], ["Sn", "2d", "1/3", "2/3", 0.3883], ["S", "6i", 0.1769, 0.8231, 0.779]], "relaxed_in": "r²SCAN", "starting_structure": "a calculated one from the Alexandria database"}, "ground_state": {"method": "r²SCAN", "program": "our DFT code", "energy_above_hull_meV_per_atom": 59, "magnetic_order": "antiferromagnetic"}, "notes_on_the_results": {"notes": ["By Löwdin's projections, S's p orbital along the axis of Vzz holds 1.49 electrons, and the two across it 1.56 each on average. These counts move charge from anions to cations, so they compare only between sites with like neighbours, and to about 0.03 electron. In our tests an imbalance of under 0.2 electron followed the gradient poorly.", "The gradient at Ni1 and Ni2 is less sure than the known error says. In our repeats of gradients over 0.3 × 10²¹ V/m² that passed our other checks, our DFT code's and VASP's sizes differed by over a quarter at 17 of 48 sites of Ni and 12 of 44 of Ir, against 4% of all others.", "At Ni1, Ni2 and Sn, a coarser mesh of k-points may change the gradient by up to a quarter, or by 0.04 × 10²¹ V/m² where it is small.", "The remaining notes are on the crystal's structure and ground state.", "A non-collinear magnetic order, of which none was calculated, is likely to be lower."]}, "run_times": {"this_property": ["Our DFT code, r²SCAN single point with electric field gradients, 2 runs (24 atoms, spin-polarised): 76 s (240 k-points) and 2.3 min (480 k-points) on 16 vCPUs (AMD EPYC).", "Our DFT code, r²SCAN single point (24 atoms, 288 k-points, spin-polarised): 1.7 min on 16 vCPUs (AMD EPYC).", "Together these used 84 vCPU-minutes."]}}